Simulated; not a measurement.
{"formula": "VRh8Pt2", "space_group": "P-1", "property": "plasma frequency and Fermi velocity", "method": {"name": "r²SCAN", "program": "The DFT code and BoltzTraP2 26.3.1", "known_error": "In our tests on 28 metals, its plasma frequencies missed the measured ones by 13% in the median and were mostly too high, most of all in the magnets Fe and FeSn, at 1.7 and 2.6 times the measured."}, "notes": ["BoltzTraP2 interpolated the bands from 15315 irreducible k-points. The sums over the Fermi surface are at 300 K, without spin–orbit coupling. The plasma frequency is Drude's, unscreened. All electrons are taken to have one mean free path λ, which isn't calculated. Correlations that make electrons heavier are left out."], "caution": "Some of these results are doubtful; see the notes after them.", "values": {"plasma_frequency_eV": 4.3, "rms_fermi_velocity_1e5_m_per_s": 2.81, "resistivity_times_mean_free_path_1e-16_ohm_m2": 8.25, "lowest_plasma_frequency_eV": 4.07, "highest_plasma_frequency_eV": 4.43, "resistivity_times_mean_free_path_along_best_axis_1e-16_ohm_m2": 7.81, "resistivity_times_mean_free_path_along_worst_axis_1e-16_ohm_m2": 9.14}, "structure": {"cell": {"a": 4.674, "b": 4.675, "c": 7.144, "alpha": 96.23, "beta": 90.05, "gamma": 99.5}, "sites": [["V", "1a", 0, 0, 0], ["Rh", "2i", 0.0903, 0.5461, 0.1795], ["Rh", "2i", 0.182, 0.0919, 0.3604], ["Rh", "2i", 0.2701, 0.6332, 0.547], ["Rh", "2i", 0.4537, 0.7296, 0.9111], ["Pt", "2i", 0.3584, 0.1794, 0.7331]], "relaxed_in": "r²SCAN", "starting_structure": "a calculated one from the Alexandria database"}, "ground_state": {"method": "r²SCAN", "program": "dft", "energy_above_hull_meV_per_atom": 45, "magnetic_order": "none"}, "notes_on_the_results": {"notes": ["The plasma frequency is 4.43 eV at 22° from a, 4.38 at 22° from the normal to the ac plane and 4.07 at 9° from [11−1], with a root mean square of 4.30. On their own k-mesh, these sums have 1.25 states per eV and atom at the Fermi level.", "The resistivity times λ is 7.81 × 10⁻¹⁶ Ω m² at 27° from a, 7.92 at 21° from the normal to the ac plane and 9.14 at 7° from [11−1], with a harmonic mean of 8.25.", "These figures aren't quite converged: between the two densest k-meshes that were used, the lowest, the middle and the highest plasma frequency differ by 0.10, 0.17 and 0.19 eV, and their root mean square by 4%."]}, "run_times": {"this_property": ["r²SCAN single point with band energies, 30 runs (11 atoms, 324 k-points): from 16 s (bands at 320 k-points) to 1.7 min (bands at 957 k-points) on 16 vCPUs, summing to 17 min.", "BoltzTraP2, band interpolation and Boltzmann transport, 3 runs (11 atoms, 11 bands): from 4 s (242 irreducible k-points) to 15 s (1,924 irreducible k-points) on 4 vCPUs (Intel Xeon), summing to 24 s.", "BoltzTraP2, band interpolation and Boltzmann transport, 2 runs (11 atoms, 11 bands): 57 s (5,436 irreducible k-points) and 12 min (15,315 irreducible k-points) on 32 vCPUs.", "Together these used 12 vCPU-hours."]}}